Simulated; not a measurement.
{"formula": "C20H6F10N2O2", "space_group": "P-1", "property": "orbital make-up of the electronic states", "method": {"name": "r²SCAN+rVV10, with Löwdin's projections of the states", "program": "our DFT code", "known_error": "In our tests on 61 crystals, our DFT code and VASP agreed within 0.05 eV on a centre and 1 point on a share nine times in ten, but another choice of orbitals often changes a share by 10 to 60% of itself, and typically moves a centre by 0.1 eV, or by 0.3 for an early metal's d and 0.7 for a metal's p."}, "notes": ["Our DFT code projects the states on free atoms' orbitals, made orthogonal by Löwdin's method, and our own script averages over energy, so counts and shares are approximate.", "A shell's centre is the mean energy of the middle 80% of its filled states, over all its element's atoms, and its marks are the means around their 10% and 90% points. Its count includes its share of the bonds, so a formally empty shell has one too.", "Energies are from the valence-band top, and states are counted down to −12 eV. A shell may have gaps between its marks, so its centre is a mean and needn't be a level. Weight in a distant band can pull a mark far out, and the centre too.", "The shares of the highest filled and the lowest empty state are means over any states that are degenerate with them. Those within 0.3 eV can differ, since a flatter band nearby can outweigh that state.", "The rest of the states lies in shells that aren't named, such as most elements' outer s, or in no orbital, as between the atoms.", "The remaining notes are on the crystal's structure and ground state.", "In a crystal of molecules, the gap in r²SCAN+rVV10 was typically 35 to 45% narrower than by G₀W₀ in our tests."], "caution": "Some of these results are doubtful; see the notes after them.", "values": {"filled_shells": {"C 2p": {"electrons_per_atom": 2.4, "centre_eV": -5.42, "lower_mark_eV": -9.9, "upper_mark_eV": -0.8}, "H 1s": {"electrons_per_atom": 0.6, "centre_eV": -6.09, "lower_mark_eV": -9.8, "upper_mark_eV": -3.0}, "O 2p": {"electrons_per_atom": 4.7, "centre_eV": -3.09, "lower_mark_eV": -6.8, "upper_mark_eV": -0.8}, "N 2p": {"electrons_per_atom": 3.7, "centre_eV": -5.62, "lower_mark_eV": -10.2, "upper_mark_eV": -0.8}, "F 2p": {"electrons_per_atom": 5.2, "centre_eV": -6.46, "lower_mark_eV": -9.6, "upper_mark_eV": -3.7}}, "shares_within_0.3_eV_of_the_valence_band_top_percent": {"C 2p": 71, "N 2p": 17, "O 2p": 10, "F 2p": 1, "H 1s": 1, "the rest": 1}, "shares_within_0.3_eV_of_the_conduction_band_bottom_percent": {"C 2p": 75, "O 2p": 9, "F 2p": 5, "N 2p": 5, "the rest": 6}, "shares_of_the_highest_filled_state_percent": {"C 2p": 66, "N 2p": 20, "O 2p": 11, "H 1s": 1, "F 2p": 1, "the rest": 1}, "shares_of_the_lowest_empty_state_percent": {"C 2p": 77, "O 2p": 11, "F 2p": 4, "N 2p": 3, "the rest": 5}}, "structure": {"cell": {"a": 4.924, "b": 10.166, "c": 17.649, "alpha": 101.94, "beta": 96.72, "gamma": 91.48}, "sites": [["C", "2i", 0.0369, 0.1426, 0.1747], ["C", "2i", 0.0476, 0.1491, 0.3176], ["C", "2i", 0.0464, 0.7908, 0.079], ["C", "2i", 0.0459, 0.89, 0.6189], ["C", "2i", 0.0712, 0.7739, 0.9422], ["C", "2i", 0.0714, 0.9032, 0.7587], ["C", "2i", 0.0964, 0.3445, 0.0747], ["C", "2i", 0.135, 0.3215, 0.9382], ["C", "2i", 0.1466, 0.8399, 0.0192], ["C", "2i", 0.2044, 0.3899, 0.015], ["C", "2i", 0.1941, 0.6255, 0.3003], ["C", "2i", 0.201, 0.6913, 0.3776], ["C", "2i", 0.2679, 0.9822, 0.6309], ["C", "2i", 0.2863, 0.9991, 0.769], ["C", "2i", 0.3867, 0.0372, 0.7063], ["C", "2i", 0.3829, 0.4602, 0.1926], ["C", "2i", 0.3788, 0.5291, 0.2762], ["C", "2i", 0.395, 0.6602, 0.4337], ["C", "2i", 0.4179, 0.4358, 0.5885], ["C", "2i", 0.4267, 0.4995, 0.6661], ["H", "2i", 0.0368, 0.5676, 0.8211], ["H", "2i", 0.1081, 0.8415, 0.1391], ["H", "2i", 0.2169, 0.3589, 0.8919], ["H", "2i", 0.2787, 0.9308, 0.0319], ["H", "2i", 0.3324, 0.4818, 0.0293], ["H", "2i", 0.3555, 0.8323, 0.8722], ["O", "2i", 0.2848, 0.1528, 0.1726], ["O", "2i", 0.4, 0.5567, 0.8351], ["N", "2i", 0.1372, 0.4184, 0.1525], ["N", "2i", 0.1538, 0.8269, 0.8796], ["F", "2i", 0.0072, 0.6628, 0.2487], ["F", "2i", 0.0264, 0.7866, 0.3972], ["F", "2i", 0.0745, 0.1605, 0.4529], ["F", "2i", 0.253, 0.2425, 0.3323], ["F", "2i", 0.231, 0.4656, 0.5346], ["F", "2i", 0.2458, 0.593, 0.684], ["F", "2i", 0.3638, 0.0191, 0.5708], ["F", "2i", 0.3983, 0.0605, 0.8402], ["F", "2i", 0.4038, 0.7213, 0.5079], ["F", "2i", 0.4023, 0.8727, 0.2815]], "relaxed_in": "r²SCAN+rVV10", "starting_structure": "a measured one from the Crystallography Open Database"}, "ground_state": {"method": "r²SCAN+rVV10", "program": "our DFT code", "energy_above_hull_meV_per_atom": 314, "magnetic_order": "none"}, "notes_on_the_results": {"notes": ["What a shell has below the lowest energy that is counted, as in the 2s bands of N, O and F, is left out, so its count can be short. That limit may run through a band here, so the marks and centres of N 2p may depend on it.", "The remaining notes are on the crystal's structure and ground state.", "Its volume ends 5% smaller than in the measured structure from which it began. The calculation leaves out thermal and zero-point expansion."]}, "run_times": {"this_property": ["Our DFT code, r²SCAN+rVV10 single point with density of states (80 atoms, 45 k-points, 288-point k-mesh for the density of states): 24 min on 16 vCPUs (Intel Xeon)."]}}